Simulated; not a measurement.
{"material": "amorphous Si₃N₄", "defect": "As in place of Si", "method": "These results are calculated by density functional theory, in the hybrid HSE06 unless a key names another functional. The film is modelled by 6 periodic cells, with no surface, which were chosen from 32 for a low energy, a wide gap and few dangling bonds. First learned NEP potentials quenched them from the melt at about 20 K/ps and a chosen density, with springs against gas molecules, and the learned PET-MAD-S 1.6 annealed those. r²SCAN then aged each by keeping whichever of over 100 local disturbances lowered it, and r²SCAN+rVV10 relaxed it to zero stress. Plain r²SCAN then relaxed its atoms once more. Each site is a random Si atom of a cell. The film only relaxes about the defect, and isn't melted or annealed with it, so an impurity that was there during growth may be bonded otherwise. Our plane-wave PAW DFT code relaxed each charge at fixed volume and spin, first in r²SCAN (500 eV) from distorted starts and from the neighbouring charges' structures, and then in HSE06 (450 eV) from the best of those, at Γ. Spin–orbit coupling and zero-point motion are left out. Charged cells have Kumagai and Oba's correction, and vertical levels that of Gake et al., both in our own code, with the film's dielectric constants from perturbation theory in r²SCAN, at Γ in one to three of its cells.", "known_error": "In our tests, mostly on vacancies, H and main-group guests in oxides and nitrides, a site's thermodynamic level in HSE06 moved by 0.05 eV in VASP at the same structures (root mean square), by 0.2 in a cell four times as large, and by 0.2 with 60% more starts, which moved a mean of six sites by 0.1. Most hardly moved, and a few by 1 eV or more. Those starts moved HSE06's vertical levels by 0.4 eV, and formation energies in both HSE06 and r²SCAN by 0.2, apart from two sites in Si₃N₄. Where we compared them, HSE06's gaps of such cells lay from about 1.5 eV under measured ones (SiO₂ and AlN) to about 1 over (Nb₂O₅), so whether a level near an edge is in a real film's gap isn't settled.", "check_against_measurements": "We found no measured level of an identified defect in an amorphous nitride. In HSE06, eleven vertical levels in amorphous oxides were 0.9 eV from measured absorption, photoemission and detrapping energies (root mean square), which misses our bar of 0.6, though an absorption also has the attraction that these leave out. The error in a change was 1.2 eV, against 2.1 for predicting none. HSE06's thermodynamic levels in two silicate glasses failed against redox potentials in melts: under 80% of pairs were in order, and changes were worse than predicting none. A melt compensates each charge and these cells don't, and the errors follow the defect's charge, by about 1 eV for each unit.", "definitions": "A level is the Fermi level at which two relaxed charges are equal in energy, whatever barrier lies between them. A vertical level keeps the atoms of its first charge, and has no attraction between electron and hole. Each method's edges are its own highest filled and lowest empty levels of the same cell with nothing added. They can be tail states, and they and the film's own traps can lie on the miscoordinated atoms that a fast quench leaves. U is the level at which a charge gains an electron less that at which it loses one. It is given only at sites where every carrier is on or beside the defect, and the spin on the As changes in both steps with no bond between anions made or broken, so its mean needn't be the difference of the mean levels. A carrier counts as spread if under about half of it lies in a sphere of 15 atoms' volume. So small a cell can't hold a shallow, hydrogen-like state. A state with no unpaired electron is spin-restricted. Each method has its own state of each charge, which is the lowest that it found, except that one with a spread carrier has to be 0.7 eV lower to count, and one with a carrier trapped elsewhere 0.5 eV. Charges that weren't tried can be lower, as the film itself can trap further carriers. A bond is any contact within 0.45 Å of the covalent radii's sum that no third atom bridges at over 80°. Formation energies have the Fermi level at the method's own valence edge, and exchange atoms with black As and Si. They leave out what the glass itself gained, where undoing the defect shows a gain. If the As held all the change, its formal valence would be the charge plus 4. An atom's spin or share is that in its Voronoi cell.", "charges_tried": ["+1", "0", "−1"], "site": "4 of 6", "place_angstrom": [8.53, 1.32, 7.27], "bonds_of_the_Si_that_was_there_in_r2scan": "N at 1.69, N at 1.72, N at 1.72, N at 1.79 Å", "the_host_cells_atoms_by_number_of_bonds_in_r2scan": {"N": {"2": 3, "3": 56, "4": 5}, "Si": {"4": 46, "5": 2}}, "structure_before_relaxing_made_from_the_r2scan_host": {"lattice_angstrom": [[10.895, -0.11, -0.23], [-0.111, 10.593, 0.037], [-0.231, 0.037, 10.568]], "positions_angstrom": {"N1": [8.18, 4.23, 0.93], "N2": [6.52, 0.1, 9.46], "N3": [7.82, 9.2, 4.79], "N4": [3.16, 2.53, 0.58], "N5": [0.16, 4.86, 8.09], "N6": [5.73, 0.32, 6.84], "N7": [5.23, 3.56, 2.25], "N8": [5.9, 0.13, 4.06], "N9": [1.57, 10.33, 7.78], "N10": [7.11, 6.58, 0.59], "N11": [5.29, 4.15, 7.15], "N12": [2.09, 9.65, 10.44], "N13": [7.27, 9.54, 2.02], "N14": [4.32, 7.58, 6.56], "N15": [3.23, 3.65, 5.17], "N16": [2.48, 4.24, 2.72], "N17": [7.47, 2.34, 8.16], "N18": [1.25, 0.19, 2.22], "N19": [9.86, 2.35, 6.88], "N20": [9.54, 6.27, 9.98], "N21": [8.59, 1.46, 0.4], "N22": [4.88, 6.47, 9.06], "N23": [1.02, 7.09, 6.51], "N24": [9.58, 3.28, 4.01], "N25": [4.81, 5.26, 4.49], "N26": [6.9, 1.74, 2.34], "N27": [1.92, 1.7, 6.45], "N28": [6.91, 8.38, 7.76], "N29": [8.71, 10.39, 7.96], "N30": [4.51, 9.2, 8.72], "N31": [4.66, 8.19, 0.63], "N32": [4.71, 6.1, 1.79], "N33": [8.92, 7.16, 2.11], "N34": [7.29, 5.13, 8.63], "N35": [2.18, 9.92, 4.8], "N36": [9.76, 3.53, 9.56], "N37": [10.87, 2.75, 1.55], "N38": [7.17, 5.26, 3.31], "N39": [8.37, 8.78, 10.25], "N40": [5.85, 2.62, 10.38], "N41": [7.79, 4.11, 5.99], "N42": [1.22, 1.8, 4.05], "N43": [1.27, 2.48, 8.97], "N44": [5.33, 8.03, 3.6], "N45": [9.33, 7.93, 6.5], "N46": [3.6, 4.05, 9.38], "N47": [-0.28, 8.82, 8.97], "N48": [2.66, 8.55, 2.48], "N49": [1.31, 4.8, 0.21], "N50": [10.42, 10.21, 5.78], "N51": [2.99, 6.85, 4.39], "N52": [9.47, 0.51, 3.03], "N53": [5.72, 2.46, 4.88], "N54": [2.82, 5.52, 7.28], "N55": [0.02, 5.5, 2.73], "N56": [2.38, 7.81, 8.79], "N57": [3.78, 1.49, 3.0], "N58": [8.13, 1.24, 5.53], "N59": [3.88, 1.31, 8.79], "N60": [9.49, 5.95, 4.81], "N61": [0.95, 4.51, 5.32], "N62": [0.29, 7.95, 4.06], "N63": [0.25, 8.2, 1.18], "N64": [6.75, 6.78, 5.57], "Si65": [7.53, 9.54, 8.91], "Si66": [2.08, 3.61, 10.06], "Si67": [6.29, 0.96, 5.51], "Si68": [5.5, 5.11, 2.94], "Si69": [5.27, 7.87, 7.98], "Si70": [10.62, 7.15, 2.35], "Si71": [8.03, 5.71, 1.96], "Si72": [4.94, 7.01, 5.02], "Si73": [5.34, 6.65, 0.23], "Si74": [1.35, 0.1, 6.06], "Si75": [7.65, 8.09, 6.18], "Si76": [7.79, 5.53, 4.99], "Si77": [4.2, 5.05, 8.19], "Si78": [5.13, 0.16, 8.33], "Si79": [10.46, 7.28, 5.35], "Si80": [6.63, 3.06, 1.33], "Si81": [-0.21, 3.17, 8.38], "Si82": [4.85, 3.74, 5.55], "Si83": [8.1, 0.59, 1.91], "Si84": [1.75, 2.88, 5.28], "Si85": [2.38, 0.58, 3.5], "Si86": [2.02, 8.28, 4.08], "Si87": [7.11, 1.65, 9.69], "Si88": [3.44, 8.7, 9.91], "Si89": [10.62, 5.05, 9.49], "Si90": [6.99, 3.97, 7.55], "Si91": [8.9, 2.9, 5.45], "Si92": [9.89, 9.35, 7.28], "Si93": [9.53, 2.9, 0.5], "Si94": [7.93, 5.56, 10.0], "Si95": [7.91, 8.21, 1.15], "Si96": [9.12, -0.08, 4.68], "Si97": [0.98, 4.37, 1.87], "Si98": [1.35, 9.15, 8.96], "Si99": [4.19, 7.75, 2.26], "Si100": [2.68, 7.22, 7.19], "Si101": [3.54, 2.98, 2.14], "Si102": [11.0, 1.32, 2.58], "Si103": [2.93, 5.1, 4.26], "Si104": [5.48, 1.63, 3.37], "Si105": [6.51, 9.3, 3.63], "Si106": [1.56, 9.36, 1.39], "Si107": [1.18, 5.39, 6.84], "Si108": [2.27, 1.35, 8.1], "Si109": [10.42, 4.69, 4.07], "Si110": [9.9, 7.98, 10.1], "Si111": [4.21, 2.55, 9.93], "As112": [8.53, 1.32, 7.27]}}, "gap_in_hse06_ev": 4.14, "gap_in_r2scan_ev": 3.26, "levels": [{"charges": "+1/0", "above_valence_edge_in_hse06_ev": 2.72, "below_conduction_edge_in_hse06_ev": 1.42, "above_valence_edge_in_r2scan_ev": 1.92}, {"charges": "0/−1", "above_valence_edge_in_hse06_ev": 1.25, "below_conduction_edge_in_hse06_ev": 2.89, "above_valence_edge_in_r2scan_ev": 0.62}, {"charges": "+1/−1", "above_valence_edge_in_hse06_ev": 1.99, "below_conduction_edge_in_hse06_ev": 2.15, "above_valence_edge_in_r2scan_ev": 1.27}], "vertical_levels": [{"from_charge": "0", "to_charge": "+1", "above_valence_edge_in_hse06_ev": 0.63, "below_conduction_edge_in_hse06_ev": 3.51}, {"from_charge": "0", "to_charge": "−1", "above_valence_edge_in_hse06_ev": 3.43, "below_conduction_edge_in_hse06_ev": 0.71}], "u_by_charge_in_hse06_ev": {"0": -1.47}, "states_in_hse06": [{"charge": "+1", "unpaired_electrons": 0, "lowest_of_the_charges_tried_at_fermi_levels": "below 1.99 eV", "formation_energy_in_r2scan_ev": 3.96, "correction_included_in_hse06_ev": 0.32, "bonds_of_the_added_As": "N at 1.75, N at 1.78, N at 1.85, N at 1.88, N at 2.16 Å", "unpaired_electrons_tried_in_either_method": [0], "starts": {"HSE06": 1, "r²SCAN": 13}, "largest_force_ev_per_angstrom": 0.028, "relaxed_positions_of_atoms_that_moved_over_0.15_angstrom": {"N6": [6.22, 0.48, 6.99], "N17": [7.44, 2.45, 8.31], "As112": [8.23, 1.22, 7.28]}}, {"charge": "0", "unpaired_electrons": 1, "carriers": "on or beside the defect", "formation_energy_in_r2scan_ev": 5.88, "bonds_of_the_added_As": "N at 1.82, N at 1.82, N at 1.85, N at 1.99 Å", "atoms_with_most_spin": [{"atom": "As112", "spin": 0.36}, {"atom": "N29", "spin": 0.19, "from_the_added_atom_angstrom": 1.8, "bonds": "Si at 1.69, Si at 1.71, As at 1.82 Å"}, {"atom": "N19", "spin": 0.19, "from_the_added_atom_angstrom": 1.8, "bonds": "Si at 1.69, Si at 1.77, As at 1.85 Å"}], "other_minima": [{"uncorrected_energy_over_this_in_hse06_ev": -0.42, "unpaired_electrons": 1, "carriers": "some trapped elsewhere in the film"}], "unpaired_electrons_tried_in_either_method": [1], "starts": {"HSE06": 2, "r²SCAN": 16}, "largest_force_ev_per_angstrom": 0.043, "relaxed_positions_of_atoms_that_moved_over_0.15_angstrom": {"N19": [9.98, 2.56, 6.73], "N29": [8.59, 10.16, 7.8], "As112": [8.79, 1.37, 7.5]}}, {"charge": "−1", "unpaired_electrons": 0, "carriers": "on or beside the defect", "lowest_of_the_charges_tried_at_fermi_levels": "above 1.99 eV", "formation_energy_in_r2scan_ev": 6.5, "correction_included_in_hse06_ev": 0.11, "bonds_of_the_added_As": "N at 1.83, N at 1.84, N at 1.88 Å", "unpaired_electrons_tried_in_either_method": [0, 2], "starts": {"HSE06": 1, "r²SCAN": 23}, "largest_force_ev_per_angstrom": 0.02, "relaxed_positions_of_atoms_that_moved_over_0.15_angstrom": {"N29": [8.56, 10.26, 7.72], "N58": [8.14, 1.23, 5.35], "As112": [9.1, 1.38, 8.13]}}]}